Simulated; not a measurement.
{"step": "cyclo[CCH2CH2CH(O)CHCH2CH2CH]* + O* → cyclo[CCH(O)CH2CH2CCHCH2CH2]* + OH*", "face": "Rh(211)", "about": "Part of a network of reactions for the thermal atomic layer deposition of Rh on itself. The slab was cut from the crystal at rev-vdW-DF2's lattice (a = 3.811 Å), and is 8.4 Å thick, with its lowest 50% of atoms held. It has (111) terraces three atoms wide, between (100) steps. In rev-vdW-DF2's tests of this slab with Cl, CO and an adatom, a finer k-mesh than the energies' moved an energy of adsorption by up to 0.02 eV (1.3%), a wider cell (where the site was the same) by 0.006 eV (0.4%), and more held layers by 0.03 eV (1.7%), where the percentages are of those energies' mean size. The clean slab has no moment in rev-vdW-DF2, but r²SCAN+rVV10 has a magnetic state that is 2 meV an atom lower, which isn't used.", "method": "Plane-wave PAW DFT in our DFT code. rev-vdW-DF2 made the structures and vibrations, from starts that learned potentials proposed, and r²SCAN+rVV10, optB88-vdW and RPBE are single points on those structures. optB88-vdW is close kin to rev-vdW-DF2, so their agreement shows little, and RPBE has no dispersion, so it binds large fragments too weakly. A star marks what is adsorbed. Each fragment is alone in its cell on a clean face, where a film that grows is crowded and rough. Energies are electronic, with no zero-point energy unless they say so. The slab is Rh120, with its lowest 60 atoms held, in a cell of 1.78 nm² by 25 Å, with a dipole correction. Its k-mesh is 2×2 shifted for structures and 2×2 shifted for energies, which are extrapolated from a Gaussian smearing of 0.2 eV. Each energy had a search for lower electronic states. rev-vdW-DF2's also tested for a magnet, and the other methods have spin only where it found one. Wavenumbers are with the slab held still, so by the reduced mass the stretch of a bond to one of its atoms is too low, by up to about half where that atom is much the lighter. Reactants and products are each at their lowest found, and apart, from runs that aren't among those timed here. Atoms count as bonded within 1.22 times the sum of their covalent radii plus 0.1 Å, and hollows of different stacking aren't told apart.", "search": "The learned potential PET-MAD began 18 scans and 40 guesses with the bonds half made, and refined the lowest, which it also tried at 24 other places. Another learned potential climbed from 32 copies of the lowest tops. DFT tried 3 of the lowest paths, and a lower one may exist. Moves between sites and conformers are taken to be faster than the step. One calculator jumped between all these structures, which is the likely cause of any warning on its trajectory's energy.", "known_errors": ["Against 15 barriers of small molecules on Ru, Rh, Ir and NiAl, derived from measurements (three are those of functionals that match molecular beams, one of them RPBE), the mean absolute error was 0.41 eV (46% of the mean size) in rev-vdW-DF2, 0.50 (55%) in r²SCAN+rVV10, 0.35 (39%) in optB88-vdW and 0.16 (18%) in RPBE. On average rev-vdW-DF2 put the 7 from the gas 0.56 eV (77%) too low, the 5 splittings on the surface 0.29 eV (31%) too low and the 3 recombinations 0.28 eV (22%) too high. In rev-vdW-DF2, 29 differences between them of over 0.2 eV (0.87 on average) were 58% off, and 86% had the right sign. So rev-vdW-DF2 missed our pass mark (0.2 eV and 25%, with differences under 50% off and 85% right in sign). RPBE met it. Trends between faces are barely tested. No measured case had a halogen, a precursor or a large ligand, or was on Mo or a silicide.", "A random 162 steps were searched again on PET-MAD alone, about three times as hard and from another seed. In rev-vdW-DF2 its top was over 0.1 eV lower (about 14% of a typical barrier) in 24, and that much higher in 11. Only 10 of the lower ones were converged saddles that lead to the products, and those were at most 0.5 eV lower.", "As a test of the program alone, VASP made r²SCAN+rVV10 single points on the same structures for 1099 steps of smaller fragments without spin. Its barriers differed from our DFT code's by a mean 0.004 eV (0.6% of their mean size), and by at most 0.03."], "outcome": "The top is a saddle that was converged on DFT's forces, with a negative curvature along its mode. DFT relaxations from its two sides gave the structures before and after it. Those could stop at 0.05 eV/Å, so either may be a shelf and no true minimum.", "top_above_the_reactants_eV": {"rev-vdW-DF2": 1.54, "r²SCAN+rVV10": 1.42, "optB88-vdW": 1.63, "RPBE": 1.93, "range": "0.51 eV, 31% of their mean size (0.21 eV without RPBE)"}, "reaction_energy_eV": {"rev-vdW-DF2": -0.44, "r²SCAN+rVV10": -0.69, "optB88-vdW": -0.32, "RPBE": 0.17, "range": "0.86 eV, 212% of their mean size (0.37 eV without RPBE)", "signs": "differ, but only by RPBE's"}, "rates": {"about": "By transition-state theory, at kT/h over the highest in free energy of the top and the two sides, with no tunnelling, diffusion or count of equivalent paths. Where two fragments meet, a constant is per site, and is to be multiplied by both coverages. The adsorbate's atoms vibrate harmonically on a rigid slab, with imaginary modes and those under 50 cm⁻¹ raised to that, which understates the entropy of what is loosely bound.", "°C": [200, 300, 400], "forward": {"rev-vdW-DF2_zero_point_change_to_the_top_eV": -0.13, "rev-vdW-DF2_prefactor_over_the_top_at_300_°C_per_s": "1.0e+13", "log10_rate_constant_per_s": {"rev-vdW-DF2": [-2.1, 0.6, 2.5], "r²SCAN+rVV10": [-0.8, 1.7, 3.4], "optB88-vdW": [-3.1, -0.2, 1.8], "RPBE": [-6.3, -2.9, -0.5], "range": [5.5, 4.6, 3.9], "range_without_RPBE": [2.3, 1.9, 1.6]}}, "backward": {"rev-vdW-DF2_zero_point_change_to_the_top_eV": -0.08, "rev-vdW-DF2_prefactor_over_the_top_at_300_°C_per_s": "2.6e+13", "log10_rate_constant_per_s": {"rev-vdW-DF2": [-6.8, -3.3, -0.7], "r²SCAN+rVV10": [-8.2, -4.4, -1.7], "optB88-vdW": [-6.5, -3.0, -0.5], "RPBE": [-4.5, -1.3, 0.9], "range": [3.7, 3.1, 2.6], "range_without_RPBE": [1.7, 1.4, 1.2]}}}, "in_rev-vdW-DF2": {"apart": {"cyclo[CCH2CH2CH(O)CHCH2CH2CH]*": "O to 1 Rh; C to 1 Rh (×2); C to 2 Rh", "O*": "O to 2 Rh", "OH*": "O to 2 Rh", "cyclo[CCH(O)CH2CH2CCHCH2CH2]*": "O to 2 Rh; C to 2 Rh (×2); C to 1 Rh (×2); H to 1 Rh"}, "along_the_path": {"before": {"eV_against_the_top_on_the_structures_mesh": -1.04, "parting_C4–H5_Å": 1.12, "forming_H5–O21_Å": 2.59, "bonded": "O to 3 Rh; C to 1 Rh (×2); C to 2 Rh; O to 2 Rh"}, "top": {"eV_against_the_top_on_the_structures_mesh": 0.0, "parting_C4–H5_Å": 1.44, "forming_H5–O21_Å": 1.4, "bonded": "O to 3 Rh; C to 2 Rh (×2); H to 1 Rh; C to 1 Rh; O to 2 Rh"}, "after": {"eV_against_the_top_on_the_structures_mesh": -1.68, "parting_C4–H5_Å": 3.0, "forming_H5–O21_Å": 0.98, "bonded": "O to 3 Rh; C to 2 Rh (×2); C to 1 Rh; O to 2 Rh"}}, "at_the_top": {"bonds_to_the_slab_Å": {"O1–Rh(s)": [2.08, 2.15, 2.31], "C4–Rh(s)": [2.1, 2.15], "H5–Rh(s)": [1.72], "C12–Rh(s)": [2.21], "C14–Rh(s)": [2.0, 2.12], "O21–Rh(s)": [1.91, 2.1]}, "own_bonds_Å": {"O1–C2": 1.44, "C2–C4": 1.52, "C4–C6": 1.54, "C6–C9": 1.54, "C9–C12": 1.52, "C12–C14": 1.42, "C14–C15": 1.51, "C2–C18": 1.54, "C15–C18": 1.55}, "bader_charge_e": -1.28, "bader_charges_e": {"O1": -0.97, "C2": 0.47, "C4": -0.28, "C6": 0.04, "C9": 0.05, "C12": -0.08, "C14": -0.21, "C15": 0.03, "C18": 0.04, "O21": -0.81}, "work_function_eV": {"clean": 5.14, "with_it": 4.58}, "d_band_centre_of_the_bonded_atoms_when_clean_eV": -1.72, "largest_move_of_a_slab_atom_Å": 0.28, "wavenumbers_cm-1": "1471i 87 102 134 170 177 196 210 235 287 308 310 334 349 423 440 480 513 533 616 655 698 749 757 804 813 823 864 879 905 953 986 996 1027 1067 1073 1153 1170 1182 1199 1243 1249 1261 1273 1295 1305 1322 1370 1393 1412 1421 1448 1607 2839 2841 2904 2909 2929 2935 2978 2979 2996 3012", "structure_Å": "O1 0.00 0.00 0.32; C2 -0.48 -0.08 1.68; H3 0.17 -0.82 2.18; C4 -1.91 -0.60 1.64; H5 -1.62 -2.01 1.59; C6 -2.64 -0.70 2.99; H7 -3.44 -1.45 2.87; H8 -1.96 -1.10 3.76; C9 -3.27 0.63 3.41; H10 -2.60 1.20 4.08; H11 -4.19 0.44 3.98; C12 -3.58 1.48 2.19; H13 -4.63 1.78 2.07; C14 -2.59 2.25 1.53; C15 -1.17 2.46 1.99; H16 -1.18 3.19 2.83; H17 -0.62 2.97 1.17; C18 -0.33 1.24 2.45; H19 -0.53 1.00 3.50; H20 0.74 1.53 2.39; O21 -1.79 -3.39 1.49; Rh(s) -0.72 1.15 -1.35; Rh(s) -0.16 -1.55 -1.37; Rh(s) 1.80 0.25 -0.68; Rh(s) -2.96 0.59 0.27; Rh(s) -2.45 -1.98 0.08; Rh(s) -3.42 3.29 0.05; Rh(s) -1.82 -4.69 0.08"}}, "notes": ["Whatever has over nine atoms other than H is in a wider cell than the rest. Each energy is taken against its own cell's clean slab."], "run_times": ["a search for a fragment's poses with the learned potential PET-MAD (140 atoms): 1,583 s on 16 vCPUs (Intel Xeon).", "a search for a step's saddles with the learned potential PET-MAD (141 atoms): 2,527 s on 16 vCPUs (Intel Xeon).", "rev-vdW-DF2 search for a saddle and its ends in our DFT code, with the learned potential PET-MAD choosing the steps (141 atoms): 2,424 s on 16 vCPUs (AMD EPYC).", "rev-vdW-DF2 relaxation of a slab in our DFT code (120 atoms): 124 s on 16 vCPUs (AMD EPYC).", "rev-vdW-DF2 single point on a slab in our DFT code, with a search for lower electronic states, 3 runs (120 to 141 atoms): 351 to 705 s each on 16 vCPUs (Intel Xeon).", "r²SCAN+rVV10 single point on a slab in our DFT code, with a search for lower electronic states, 2 runs (120 to 141 atoms): 289 to 295 s each on 16 vCPUs (AMD EPYC).", "optB88-vdW single point on a slab in our DFT code, with a search for lower electronic states, 2 runs (120 to 141 atoms): 85 to 285 s each on 16 vCPUs (AMD EPYC, Intel Xeon).", "RPBE single point on a slab in our DFT code, with a search for lower electronic states, 2 runs (120 to 141 atoms): 81 to 174 s each on 16 vCPUs (AMD EPYC, Intel Xeon).", "searches for saddles and their ends with a learned potential, and not DFT (141 atoms): 23 s on one shared H100.", "rev-vdW-DF2 force constants of an adsorbate by finite differences in our DFT code, 4 runs (141 atoms): 1,566 to 3,565 s each on 16 vCPUs (AMD EPYC, Intel Xeon)."]}